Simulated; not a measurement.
{"formula": "Bi2Ge2Se5", "space_group": "P-3m1", "property": "phonon spectrum", "method": {"name": "harmonic phonons by finite displacements in r²SCAN+rVV10", "program": "Our DFT code for the forces and phonopy 4.13 for the interpolation, with our own scripts for the force constants and sums", "known_error": "In our tests of r²SCAN, 11 of 136 crystals with a measured structure had an imaginary mode, and in 7 crystals whose lowest mode was at 20i to 73i cm⁻¹, VASP's lay within 9 cm⁻¹ of it."}, "notes": ["The force constants are from frozen waves at 4 distinct wavevectors, on a superlattice that is at least 8 Å across.", "The LO–TO splitting is from Born charges and ε∞ found by perturbation theory in our DFT code with r²SCAN.", "The zone's boundary is listed only where a wave doubles the cell.", "The dispersion's lines are in the reciprocal axes of the conventional cell, and run from Γ up to the wave that doubles the primitive cell. A point with * is interpolated, which is least sure for the lowest branches, and can make a real mode imaginary. At ζ = 0 the longitudinal modes have their shift for that direction. On a superlattice under 10 Å across, a low mode with * can be off by half or more, as one was in our test of HfVGe.", "A negative frequency is an imaginary one.", "The vibrations are calculated without spin–orbit coupling, which can shift them with such heavy atoms.", "The remaining notes are on the crystal's structure and ground state.", "The ground state's two gaps alone don't show whether spin–orbit coupling has inverted the bands.", "Without spin–orbit coupling, the gap in r²SCAN+rVV10 of a compound of Pb, Bi or Po can be far wider than the real one, as it is in PbTe and Bi₂Te₃.", "With spin–orbit coupling a gap in r²SCAN+rVV10 is usually too narrow, unless the bands are inverted, so it needn't be nearer the real one than the gap without."], "caution": "Some of these results are doubtful; see the notes after them.", "structure": {"cell": {"a": 4.061, "c": 16.313}, "sites": [["Bi", "2c", 0, 0, 0.3151], ["Ge", "2d", "1/3", "2/3", 0.0974], ["Se", "1a", 0, 0, 0], ["Se", "2d", "1/3", "2/3", 0.4128], ["Se", "2d", "1/3", "2/3", 0.8072]], "relaxed_in": "r²SCAN+rVV10", "starting_structure": "a calculated one, made by putting other elements into a structure from the Materials Project or the Crystallography Open Database and relaxing it with the learned potential PET-OMat"}, "values": {"has_imaginary_modes": true, "most_imaginary_frequency_cm-1": -67, "most_imaginary_at": "Γ", "highest_frequency_cm-1": 190, "optical_frequencies_at_gamma_cm-1": [-67, -67, 27, 27, 46, 52, 52, 73, 73, 82, 102, 102, 124, 124, 130, 137, 137, 139, 140, 140, 158, 186, 188, 190], "frequencies_at_zone_boundary_cm-1": {"A": [-62, -62, 14, 14, 21, 25, 25, 38, 52, 52, 72, 72, 86, 97, 97, 127, 127, 130, 137, 137, 139, 139, 157, 176, 186, 189, 189], "L": [-52, -46, 43, 46, 50, 51, 71, 72, 74, 78, 82, 83, 94, 97, 109, 110, 113, 122, 128, 135, 135, 142, 146, 152, 155, 167, 175], "M": [-52, -45, 44, 45, 49, 53, 71, 71, 74, 78, 83, 84, 94, 94, 110, 111, 118, 122, 128, 131, 137, 139, 149, 151, 152, 169, 174]}, "dispersion_cm-1": {"(ζ, 0, 0)": {"ζ = 0": [-67, 0, 0, 0, 27, 27, 46, 46, 52, 73, 73, 82, 102, 102, 117, 124, 130, 136, 137, 139, 140, 140, 158, 169, 186, 188, 190], "ζ = 1/4*": [29, 38, 44, 45, 46, 51, 61, 69, 76, 78, 86, 97, 104, 106, 114, 115, 120, 124, 127, 129, 136, 142, 156, 156, 168, 175, 182], "ζ = 1/2": [-52, -45, 44, 45, 49, 53, 71, 71, 74, 78, 83, 84, 94, 94, 110, 111, 118, 122, 128, 131, 137, 139, 149, 151, 152, 169, 174]}, "(ζ, ζ, 0)": {"ζ = 0": [-67, 0, 0, 0, 27, 27, 46, 46, 52, 73, 73, 82, 102, 102, 117, 124, 130, 136, 137, 139, 140, 140, 158, 169, 186, 188, 190], "ζ = 1/3*": [40, 44, 53, 53, 60, 60, 70, 72, 72, 91, 91, 98, 105, 111, 111, 118, 119, 119, 122, 122, 125, 131, 131, 131, 137, 156, 156], "ζ = 1/2": [-52, -45, 44, 45, 49, 53, 71, 71, 74, 78, 83, 84, 94, 94, 110, 111, 118, 122, 128, 131, 137, 139, 149, 151, 152, 169, 174]}, "(0, 0, ζ)": {"ζ = 0": [-67, -67, 0, 0, 0, 27, 27, 46, 52, 52, 73, 73, 84, 102, 102, 124, 124, 130, 137, 137, 140, 140, 157, 175, 186, 188, 190], "ζ = 1/4*": [-64, -64, 9, 9, 13, 26, 26, 42, 52, 52, 72, 72, 85, 100, 100, 125, 125, 130, 137, 137, 139, 139, 157, 175, 186, 188, 189], "ζ = 1/2": [-62, -62, 14, 14, 21, 25, 25, 38, 52, 52, 72, 72, 86, 97, 97, 127, 127, 130, 137, 137, 139, 139, 157, 176, 186, 189, 189]}}, "density_of_states": {"bin_width_cm-1": 10, "percent_of_modes": [0, 1, 1, 3, 9, 7, 3, 9, 4, 5, 8, 9, 11, 8, 5, 4, 5, 3, 1], "percent_imaginary": 2.4}, "mean_frequency_cm-1": null, "zero_point_energy_meV_per_atom": null, "vibrational_entropy_J_per_K_mol_atoms": null, "isochoric_heat_capacity_J_per_K_mol_atoms": null}, "ground_state": {"method": "r²SCAN+rVV10", "program": "our DFT code", "energy_above_hull_meV_per_atom": 41, "magnetic_order": "none"}, "notes_on_the_results": {"notes": ["There are imaginary modes at 4 of the 4 wavevectors that were calculated. The lowest calculated mode is 67i cm⁻¹ at Γ. It has 59% of its kinetic energy on Ge and 39% on Se, and moves the atoms mostly perpendicular to c. Ge moves furthest. So the crystal would distort at 0 K, unless zero-point motion prevents it. Heat can make such a structure stable, which harmonic phonons can't show.", "The optical frequencies at Γ are without the shift of the longitudinal modes, which takes none above the highest.", "The sums over the modes don't count as values, since they need every mode to be real. With every imaginary mode, which is 2.4% of all, taken as a real one of the same size, the sums over the zone give a mean frequency of 101 cm⁻¹, a zero-point energy of 18.8 meV per atom, and at 298 K an entropy of 46.0 and a heat capacity of 24.4 J/(K·mol of atoms)."]}, "run_times": {"this_property": ["Our DFT code, r²SCAN+rVV10 single point (9 atoms, 288 k-points): 21 s on 4 vCPUs (AMD EPYC).", "Our DFT code, r²SCAN+rVV10 single point, 36 runs: from 25 s (9 atoms, 288 k-points) to 86 s (18 atoms, 144 k-points) on 16 vCPUs (AMD EPYC), summing to 31 min.", "Our DFT code, r²SCAN DFPT permittivity and Born charges with their ground state (9 atoms, 225 k-points, 1,152-point k-mesh for the density and further k-points of its own for the field's response): 77 s on 16 vCPUs (AMD EPYC).", "phonopy, phonon spectrum and thermal properties from given force constants (9 atoms): 3 s on 4 vCPUs (AMD EPYC).", "phonopy, phonon density of states from given force constants (9 atoms): 2 s on 4 vCPUs (AMD EPYC).", "phonopy, phonon dispersion from given force constants (9 atoms): 2 s on 4 vCPUs (AMD EPYC).", "Together these used 8.5 vCPU-hours."]}}